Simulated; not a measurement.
{"formula": "ScS", "space_group": "Fm-3m", "property": "surface energy and work function", "of": {"face": "(1 1 0)", "termination": "half a plane of ScS, with ScS at 1.84 Å beneath it as cut"}, "method": {"name": "r²SCAN on a slab", "program": "dft", "known_error": "In our r²SCAN tests, work functions were 0.2 eV too low on average and up to 0.7 (37 faces of 16 crystals), and five elements' mean surface energies within 21% of measurement; compounds' are untested."}, "notes": ["The surface stress is rough: in our test on one face of a metal, it went from 0.8 to 1.9 N/m with the mesh and the thickness.", "The cut leaves half of one plane on each side, and a face that ends in a whole plane can have very different values.", "The cut breaks 36.5 Sc–Sc (3.68 Å) and 20.9 Sc–S (2.60 Å) bonds per nm², for the two new faces together.", "The slab is bare and stoichiometric. A learned potential (PET-OMat) chose its cut and starting positions, from which r²SCAN relaxed it. A reconstruction may have been missed, and no other thickness was tried.", "The remaining notes are on the crystal's structure and ground state.", "A real form can lie above another if it is made at high pressure or temperature. DFT can also misrank two forms, as r²SCAN puts rutile above anatase, and hcp Co above bcc."], "caution": "The crystal's structure or ground state is in some doubt; see the notes after the results.", "structure": {"cell": {"a": 5.209}, "sites": [["Sc", "4a", 0, 0, 0], ["S", "4b", 0.5, 0.5, 0.5]], "relaxed_in": "r²SCAN", "starting_structure": "a calculated one from the Materials Project", "slab": {"atoms": 32, "thickness_A": 14.7, "surface_cell": {"a": 5.21, "b": 7.37, "gamma": 90.0}}}, "values": {"surface_energy_J_per_m2": 0.96, "work_function_eV": 2.62, "tensile_surface_stress_averaged_over_directions_N_per_m": 1.3, "outer_atoms_move_out_from_slab_middle_A": {"Sc": -0.34, "S": 0.08}}, "ground_state": {"method": "r²SCAN", "program": "dft", "energy_above_hull_meV_per_atom": 16, "magnetic_order": "none"}, "notes_on_the_results": {"notes": ["Another cut of this face gives 1.12 J/m².", "The remaining notes are on the crystal's structure and ground state.", "The crystal lies 16 meV per atom above another structure of this formula, one built by analogy with a form of ScTe, in space group P6_3/mmc."]}, "run_times": {"this_property": ["The learned potential PET-OMat, first guess at the structure, which DFT may not use (2 atoms): 7 s on 4 vCPUs (AMD EPYC).", "The learned potential PET-OMat, screening and relaxations of candidate slabs, 3 runs (at most 112 atoms): from 17 s (1 face) to 38 s (7 faces) on 16 vCPUs (AMD EPYC), summing to 75 s.", "r²SCAN relaxation in a fixed cell, 6 runs (cell with vacuum): from 7 s (10 atoms, 100 k-points, 3 steps) to 78 s (20 atoms, 60 k-points, 4 steps) on 16 vCPUs, summing to 3.5 min.", "r²SCAN single point, 7 runs: from 9 s (2 atoms, 4,950 k-points) to 36 s (4 atoms, 3,168 k-points) on 4 vCPUs (AMD EPYC), summing to 2.2 min.", "r²SCAN single point, 4 runs (cell with vacuum): from 8 s (16 atoms, 165 k-points) to 49 s (32 atoms, 88 k-points) on 16 vCPUs, summing to 98 s.", "Together these used 1.9 vCPU-hours.", "These runs were for 6 cuts of its faces together."]}}